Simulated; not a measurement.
{"formula": "Sr2Sn2As2P", "space_group": "C2/m", "property": "orbital make-up of the electronic states", "method": {"name": "r²SCAN+rVV10, with Löwdin's projections of the states", "program": "our DFT code", "known_error": "In our tests on 61 crystals, our DFT code and VASP agreed within 0.05 eV on a centre and 1 point on a share nine times in ten, but another choice of orbitals often changes a share by 10 to 60% of itself, and typically moves a centre by 0.1 eV, or by 0.3 for an early metal's d and 0.7 for a metal's p."}, "notes": ["Our DFT code projects the states on free atoms' orbitals, made orthogonal by Löwdin's method, and our own script averages over energy, so counts and shares are approximate.", "A shell's centre is the mean energy of the middle 80% of its filled states, over all its element's atoms, and its marks are the means around their 10% and 90% points. Its count includes its share of the bonds, so a formally empty shell has one too.", "Energies are from the Fermi level, and states are counted down to −17 eV. A shell may have gaps between its marks, so its centre is a mean and needn't be a level. Weight in a distant band can pull a mark far out, and the centre too.", "Densities of states are of both spins, and are converged to about 5%, except beside narrow peaks and in dips. Those at the Fermi level are averaged over about 0.1 eV, so beside a steep edge they take in its tail.", "The rest of the states lies in shells that aren't named, such as most elements' outer s, or in no orbital, as between the atoms. Most metals' empty p shells aren't projected on, so their neighbours' counts and shares take in part of that weight.", "The empty d shell of Sr is projected on for the shares, and not for the counts.", "The d shell of Sr is wide enough to take in part of the neighbours' states, so its weight at the Fermi level can be too high.", "These states are calculated without spin–orbit coupling, which would split Sn 5p."], "structure": {"cell": {"a": 15.058, "b": 4.199, "c": 6.694, "beta": 107.14}, "sites": [["Sr", "4i", 0.3489, 0, 0.8252], ["Sn", "4i", 0.0741, 0, 0.6901], ["As", "4i", 0.3175, 0, 0.3211], ["P", "2a", 0, 0, 0]], "relaxed_in": "r²SCAN+rVV10", "starting_structure": "a calculated one from the Alexandria database"}, "values": {"filled_shells": {"Sn 5s": {"electrons_per_atom": 1.5, "centre_eV": -7.87, "lower_mark_eV": -11.8, "upper_mark_eV": -2.5}, "Sn 5p": {"electrons_per_atom": 2.4, "centre_eV": null, "lower_mark_eV": null, "upper_mark_eV": -1.5}, "As 4s": {"electrons_per_atom": 1.7, "centre_eV": -10.96, "lower_mark_eV": -12.0, "upper_mark_eV": -6.5}, "As 4p": {"electrons_per_atom": 4.2, "centre_eV": -2.71, "lower_mark_eV": -5.4, "upper_mark_eV": -1.3}, "P 3p": {"electrons_per_atom": 4.4, "centre_eV": -2.44, "lower_mark_eV": -5.3, "upper_mark_eV": -1.3}}, "states_at_the_fermi_level_per_eV_per_atom": 0.2, "mean_states_per_eV_per_atom_in_ranges_from_the_fermi_level": {"−1.5 to 0 eV": 0.27, "−0.3 to 0 eV": 0.25, "0 to 0.3 eV": 0.19, "0 to 1.5 eV": 0.29}, "shares_at_the_fermi_level_percent": {"As 4p": 28, "Sn 5p": 25, "Sn 5s": 17, "Sr 4d": 13, "P 3p": 6, "As 4s": 2, "the rest": 10}, "states_at_the_fermi_level_per_eV_per_atom_of_its_element": {"Sr 4d": 0.088, "Sn 5s": 0.12, "Sn 5p": 0.18, "As 4s": 0.012, "As 4p": 0.19, "P 3p": 0.077}}, "ground_state": {"method": "r²SCAN+rVV10", "program": "our DFT code", "energy_above_hull_meV_per_atom": 63, "magnetic_order": "none"}, "notes_on_the_results": {"notes": ["Part of Sn 5p lies far down, among the s bands, which pull its lower mark down to −10.5 eV, and can pull its centre too, which comes out at −4.34 eV, so neither is given as a value.", "Within 1.5 eV of the Fermi level the density of states, per eV and atom and averaged over about 0.1 eV, is highest (0.77) at the upper end of that range. Within 1.5 eV of the Fermi level it is lowest (0.11) at −0.65 eV."]}, "run_times": {"this_property": ["Our DFT code, r²SCAN+rVV10 single point with density of states, 2 runs (7 atoms, 486 k-points, 2,816-point k-mesh for the density of states): 51 to 53 s each on 16 vCPUs (AMD EPYC).", "Of these, the runs added for the analysis of the shells (methods run: r²SCAN+rVV10) used 14 vCPU-minutes.", "Of these, the runs added for the analysis of the Fermi level (methods run: r²SCAN+rVV10) used 14 vCPU-minutes.", "A calculation may also rest on runs that weren't added for it."]}}